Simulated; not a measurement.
{"formula": "Pu2TeF4", "space_group": "R-3m", "property": "magnetic ordering temperature, exchange couplings and magnons", "method": {"name": "r²SCAN+U (U = 1 eV on Pu) fit to collinear orders' energies, with a classical Monte Carlo", "program": "The DFT code and UppASD 6.0.2", "known_error": "Our tests had too few crystals with such spins to give its error."}, "notes": ["These values belong to the calculated collinear order, which may well not be the real one, and another order would have others.", "The couplings are from the energies of collinear orders, with the relaxed crystal held. 16 runs were made, in cells of up to 28 atoms. The k-meshes have 36 to 196 points.", "The Curie–Weiss temperature is much rougher than an ordering temperature, and can have the wrong sign where couplings compete.", "With the same couplings, quantum spins S would have mean-field and Curie–Weiss temperatures (S + 1)/S times as large as these classical ones.", "With a U the couplings and magnons may still be too strong. Classical spins order too low, which can hide that in the temperature.", "The remaining notes are on the crystal's structure and ground state.", "r²SCAN+U can choose the wrong magnetic order, or give one to a crystal that really has none."], "caution": "The crystal's structure or ground state is in some doubt; see the notes after the results.", "values": {"neel_temperature_K": null}, "structure": {"cell": {"a": 4.168, "c": 24.002}, "sites": [["Pu", "6c", 0, 0, 0.2386], ["Te", "3a", 0, 0, 0], ["F", "6c", 0, 0, 0.1398], ["F", "6c", 0, 0, 0.4364]], "relaxed_in": "r²SCAN+U (U = 1 eV on Pu)", "starting_structure": "a calculated one from the Alexandria database"}, "ground_state": {"method": "r²SCAN+U", "program": "dft", "energy_above_hull_meV_per_atom": 8, "magnetic_order": "antiferromagnetic", "kind_of_order_is_decided_in_this_method": false}, "notes_on_the_results": {"notes": ["Because of the f moments of Pu, none of the figures below is given as a value.", "They are fitted to E = −Σ J e·e over pairs of unit vectors, so a positive J favours parallel spins. There are 7 couplings, out to 7.2 Å, which take in those of longer bonds. Of the couplings, 3 are too small to tell from none, and taken as none. The fit misses the energies by 0.02 meV per spin, where those energies span 2.9 meV per spin. The spins are Pu 5.0 μB, by the orders' net moments. Spin–orbit coupling is left out, and the functional describes the f moments of Pu badly, so what follows may be far from the truth.", "The chief couplings in meV, each with the first atom's number of such neighbours and how their spins lie: Pu–Pu +0.44 (6 at 4.17 Å, parallel), +0.20 (3 at 4.21 Å, parallel), −0.01 (3 at 5.14 Å, opposed), −0.24 (3 at 6.62 Å, opposed).", "All of one atom's couplings add up to: Pu +3.99 meV. In such a sum each counts as positive where it favours this order. In the model, parallel spins lie 0.77 meV per spin above this order, with the structure held.", "In the model this order is stable against every small turn, so no spiral, canting or other order lies lower.", "In a classical Monte Carlo (UppASD) it orders at 12 K, against 15 K in mean field. The Curie–Weiss temperature is +9.5 K for these classical spins.", "Magnons, by UppASD's linear spin-wave theory without anisotropy: their band is 2.1 meV wide, and long waves travel at 0.31 km/s in the fastest direction and 0.25 in the slowest.", "The remaining notes are on the crystal's structure and ground state.", "The ground state's moments on plutonium are the spins alone, without the orbital moments that spin–orbit coupling brings. The real moments on plutonium, and their order, may be quite different, or they may vanish.", "The magnetic order is undecided, since the lowest states are too close to rank with confidence.", "The gap depends on the order: in r²SCAN+U and on the same k-points, another state, with a net moment of 10.0 μB per formula unit, has a gap that is 0.38 eV narrower."]}, "run_times": {"this_property": ["r²SCAN+U single point, 11 runs (spin-polarised): from 44 s (14 atoms, 100 k-points) to 2.6 min (14 atoms, 72 k-points) on 4 vCPUs (Intel Xeon), summing to 16 min.", "r²SCAN+U single point, 5 runs (28 atoms, spin-polarised): from 59 s (36 k-points) to 3.2 min (48 k-points) on 16 vCPUs (Intel Xeon), summing to 8.2 min.", "UppASD, classical Heisenberg Monte Carlo temperature scan with the model's ground state and spin waves (4 spins and 30 couplings per cell, supercells of some thousands of spins): 40 s on 16 vCPUs (AMD EPYC).", "Together these used 3.4 vCPU-hours."]}}